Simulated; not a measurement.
{"formula": "SrPdSn", "space_group": "C2/m", "property": "relaxed structure and formation energy", "method": {"name": "r²SCAN", "program": "dft", "known_error": "On alloys and other crystals with few anions or none in our tests, it missed measured formation enthalpies by 0.05 eV per atom and volumes by 1.5% on average. Its competing phases and elements may have used any of our builds. Put on one zero, their energies agreed within 0.13 meV per atom in nine of ten, but about one magnetic run in fifty ended in another state."}, "notes": ["A learned potential took the relaxation's first steps, and DFT finished it. No distortion of lower symmetry was looked for, except any that an order of spins or orbitals brings, so the crystal may be unstable against one.", "The values with spin–orbit coupling rest on a further run, with no atom moved. All the others leave it out.", "The hull is built from a list of measured and predicted phases of these elements, in the same method. Most of those were relaxed by a learned potential and then loosely by DFT, which in a few left the potential's cell as it was.", "In our tests the cohesive energies of 22 transition metals missed by 0.4 eV per atom on average, and a compound carries its elements' errors in proportion.", "The states at the Fermi level are averaged over about 0.1 eV.", "The formation energy is relative to fcc Sr (ferromagnetic in r²SCAN, unlike the real metal; the moments lower that metal by about 8 meV per Sr atom), fcc Pd (ferromagnetic in r²SCAN, unlike the real metal; the moments lower that metal by about 10 meV per Pd atom) and grey Sn.", "r²SCAN puts grey tin, the reference for Sn, about 0.1 eV per atom too far below white tin, the metal (against the real difference in Mehl et al., arXiv:2010.07168). So a metal's formation energy can be about 0.1 eV too high for each Sn atom, as our fit to measured intermetallics also finds, with a wide scatter. That changes its energy above the hull only where elemental Sn is a competing phase."], "values": {"formation_energy_eV_per_atom": -0.787, "energy_above_hull_meV_per_atom": 21, "cohesive_energy_eV_per_atom": 3.84, "band_gap_eV": 0.0, "states_at_fermi_level_per_eV_per_atom": 0.48, "unenhanced_sommerfeld_coefficient_mJ_per_K2_per_mol_of_atoms": 1.14, "density_g_per_cm3": 6.48, "volume_Å3_per_atom": 26.7, "magnetic_order": "none", "formation_energy_with_spin_orbit_eV_per_atom": -0.784, "band_gap_with_spin_orbit_eV": 0.0, "states_at_fermi_level_with_spin_orbit_per_eV_per_atom": 0.49, "dimensions_of_bonding": 3, "is_polar": false, "nearest_neighbours_Å": {"Pd–Sn": 2.66, "Sr–Pd": 2.96}, "neighbours": {"Sr": "4 Pd (1 at 2.96, 1 at 3.12 and 2 at 3.48 Å), 7 Sn at 3.50 to 3.78 Å and 1 Sr at 3.78 Å", "Pd": "3 Sn (2 at 2.66 and 1 at 2.74 Å), 2 Pd at 2.94 Å and 4 Sr (1 at 2.96, 1 at 3.12 and 2 at 3.48 Å)", "Sn": "3 Pd (2 at 2.66 and 1 at 2.74 Å), 1 Sn at 3.30 Å and 7 Sr at 3.50 to 3.78 Å"}, "lowest_mixture_of_other_formulas": [{"formula": "Sr4Pd4Sn3", "space_group": "C2/c", "share_of_atoms": 0.611, "formation_energy_eV_per_atom": -0.803, "structure_is_by_analogy": true}, {"formula": "SrPd2Sn2", "space_group": "P2_1/m", "share_of_atoms": 0.278, "formation_energy_eV_per_atom": -0.747, "structure_is_from": "OQMD"}, {"formula": "SrSn", "space_group": "Cmcm", "share_of_atoms": 0.111, "formation_energy_eV_per_atom": -0.795, "structure_is_from": "the Materials Project"}], "energy_above_that_mixture_meV_per_atom": -1}, "structure": {"cell": {"a": 12.043, "b": 4.701, "c": 5.741, "beta": 99.6}, "sites": [["Sr", "4i", 0.1185, 0, 0.3216], ["Pd", "4i", 0.2025, 0, 0.8656], ["Sn", "4i", 0.4027, 0, 0.1713]], "relaxed_in": "r²SCAN", "before_relaxation": {"source": "a calculated one from the Alexandria database", "space_group": "C2/m", "cell": {"a": 12.061, "b": 4.743, "c": 5.783, "beta": 100.11}, "sites": [["Sr", "4i", 0.119, 0, 0.3191], ["Pd", "4i", 0.2024, 0, 0.8623], ["Sn", "4i", 0.4041, 0, 0.1779]]}}, "notes_on_the_results": {"notes": ["The crystal lies 21 meV per atom above another structure of this formula, one from Alexandria in space group P2_1/c. That structure has a formation energy of −0.808 eV per atom and 26.7 Å³ per atom, and is listed with 12 atoms in its primitive cell. On its own mesh of k-points, that structure's gap is zero in r²SCAN.", "No lower state came from starting with parallel or opposed spins."]}, "run_times": {"relaxation_and_ground_state": ["The learned potential PET-MAD, first guess at the structure, which DFT may not use (6 atoms): 13 s on 4 vCPUs (AMD EPYC).", "r²SCAN single point, 9 runs (6 atoms): from 8 s (192 k-points, light settings) to 20 s (576 k-points) on 4 vCPUs (AMD EPYC), summing to 1.9 min.", "r²SCAN single point, 4 runs (12 atoms, spin-polarised, light settings): from 9 s to 18 s (both of those: 108 k-points) on 16 vCPUs, summing to 48 s.", "r²SCAN relaxation (6 atoms, 240 k-points, 5 steps): 13 s on 16 vCPUs (AMD EPYC).", "r²SCAN single point with band energies (6 atoms, 320 k-points, bands at 404 k-points): 7 s on 16 vCPUs (AMD EPYC).", "r²SCAN single point with density of states (6 atoms, 135 k-points, 1,080-point k-mesh for the density of states): 9 s on 16 vCPUs (AMD EPYC).", "r²SCAN+SOC single point with density of states (6 atoms, 135 k-points, 1,080-point k-mesh for the density of states): 32 s on 16 vCPUs (AMD EPYC).", "Together these used 38 vCPU-minutes."]}}